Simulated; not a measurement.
{"formula": "CaLaY2Sb4", "space_group": "P2/m", "property": "Mössbauer parameters", "of": {"nucleus": "121Sb"}, "method": {"name": "r²SCAN+rVV10", "program": "dft", "known_error": "In our tests its isomer shifts missed 16 measured ones by 0.5 mm/s on average, and its quadrupole couplings missed 83 measured ones of various elements, three of them Sb's, by 10% in the median."}, "notes": ["The parameters are for atoms at rest. Velocities are for the γ ray of 37.13 keV. The coupling is eQVzz, for the ground level's tabulated quadrupole moment Q of −543 mb (Stone, IAEA, INDC(NDS)-0833, 2021). A site's number counts its element's sites in the structure's order.", "The isomer shift is against InSb, from the density at the nucleus by a straight line that is fitted to the measured shifts of 16 sites. In our tests that line put InSb itself at +0.47 mm/s, and not at zero. How well it ranks similar crystals hasn't been tested.", "Spin–orbit coupling is left out, which can move the gradients at and beside Sb. In our tests it moved some heavy elements' by next to nothing, and Bi's in Bi₂Se₃ by over half."], "structure": {"cell": {"a": 7.671, "b": 4.452, "c": 7.828, "beta": 109.27}, "sites": [["Ca", "1a", 0, 0, 0], ["La", "1e", 0.5, 0.5, 0], ["Y", "1f", 0, 0.5, 0.5], ["Y", "1g", 0.5, 0, 0.5], ["Sb", "2m", 0.2436, 0, 0.7369], ["Sb", "2n", 0.2528, 0.5, 0.2625]], "relaxed_in": "r²SCAN+rVV10", "starting_structure": "a calculated one from the Alexandria database"}, "values": {"sites": {"Sb1": {"isomer_shift_mm_per_s": 1.04, "quadrupole_coupling_mm_per_s": -1.03, "Vzz_1e21_V_per_m2": 2.36, "asymmetry": 0.01, "Vzz_axis": "towards a neighbouring Y"}, "Sb2": {"isomer_shift_mm_per_s": 0.96, "quadrupole_coupling_mm_per_s": 1.29, "Vzz_1e21_V_per_m2": -2.95, "asymmetry": 0.38, "Vzz_axis": "at 25° to its shortest bond (to Y)"}}, "mean_isomer_shift_mm_per_s": 1.0}, "ground_state": {"method": "r²SCAN+rVV10", "program": "dft", "energy_above_hull_meV_per_atom": 52, "magnetic_order": "none"}, "notes_on_the_results": {"notes": ["By Löwdin's projections, Sb1's valence shell holds 1.56 s and 3.96 p electrons, of which the p orbital along the axis of Vzz holds 1.33 electrons, and the two across it 1.31 each on average; Sb2's valence shell holds 1.58 s and 3.98 p electrons, of which the p orbital along the axis of Vzz holds 1.32 electrons, and the two across it 1.33 each on average. These counts move charge from anions to cations, so they compare only between sites with like neighbours, and to about 0.03 electron. In our tests an imbalance of under 0.2 electron followed the gradient poorly. In a few test crystals an s electron was worth about −19 mm/s of shift, and a p electron +1."]}, "run_times": {"this_property": ["r²SCAN+rVV10 single point with electric field gradients, 2 runs (8 atoms): 23 s (686 k-points) and 32 s (1,620 k-points) on 16 vCPUs (AMD EPYC).", "r²SCAN+rVV10 single point (8 atoms, 336 k-points): 17 s on 16 vCPUs (AMD EPYC).", "Together these used 19 vCPU-minutes."]}}